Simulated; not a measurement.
{"formula": "Ba12Cl5F19", "space_group": "P-62m", "property": "surface energy and band edges", "of": {"face": "(1 0 -1 0)", "termination": "F, with Ba at 0.14 Å beneath it as cut"}, "method": {"name": "r²SCAN on a slab, with HSE06 for the band edges that are marked so", "program": "dft", "known_error": "In our tests on ten faces, ionisation energies were on average 0.4 eV off in HSE06 and 0.8 in r²SCAN, and up to 1.1 and 1.7 too low (MgO), and seven faces' affinities 0.3 and 0.4 eV off on average, and up to 0.9 and 1.2; the surface energy is untested."}, "notes": ["The cut breaks 10.0 Ba–F (2.62 to 2.65 Å) and 6.7 Ba–Cl (3.32 Å) bonds per nm², for the two new faces together.", "The slab is bare and stoichiometric. A learned potential (PET-OMat) chose its cut and starting positions, from which r²SCAN relaxed it, with its middle held. A reconstruction may have been missed.", "The remaining notes are on the crystal's structure and ground state.", "The gap of a halide in r²SCAN is typically 25 to 35% too narrow, by our tests."], "caution": "Some of these results are doubtful; see the notes after them.", "values": {"surface_energy_J_per_m2": 0.55, "ionisation_energy_eV": 6.54, "electron_affinity_eV": -0.02, "ionisation_energy_hse06_eV": 7.13, "electron_affinity_hse06_eV": -0.32, "tensile_surface_stress_averaged_over_directions_N_per_m": 0.3, "outer_atoms_move_out_from_slab_middle_A": {"F": -0.04}}, "structure": {"cell": {"a": 14.08, "c": 4.266}, "sites": [["Ba", "3f", 0.178, 0, 0], ["Ba", "3f", 0.6267, 0, 0], ["Ba", "6k", 0.1662, 0.4755, 0.5], ["Cl", "2c", "1/3", "2/3", 0], ["Cl", "3g", 0.8113, 0, 0.5], ["F", "1a", 0, 0, 0], ["F", "3f", 0.4386, 0, 0], ["F", "3g", 0.2797, 0, 0.5], ["F", "6j", 0.1823, 0.3759, 0], ["F", "6k", 0.1256, 0.6382, 0.5]], "relaxed_in": "r²SCAN", "starting_structure": "a calculated one from the Materials Project", "slab": {"atoms": 72, "thickness_A": 24.4, "surface_cell": {"a": 4.27, "b": 14.08, "gamma": 90.0}}}, "ground_state": {"method": "r²SCAN", "program": "dft", "energy_above_hull_meV_per_atom": 5, "magnetic_order": "none"}, "notes_on_the_results": {"notes": ["The slab's lowest empty level lies 0.7 eV below the crystal's conduction band. It isn't counted as a state of the face, since it is bound by under 0.7 eV, if at all, and so probably spreads into the vacuum.", "The gap is wider than any in our tests, so the band edges may be off by more than in those.", "Another cut of this face gives 0.47 J/m², as the mean of its two sides."]}, "run_times": {"this_property": ["The learned potential PET-OMat, first guess at the structure, which DFT may not use (36 atoms): 8 s on 4 vCPUs (AMD EPYC).", "The learned potential PET-OMat, screening and relaxations of candidate slabs, 4 runs: from 1.8 min (at most 128 atoms, 1 face) to 4.5 min (at most 128 atoms, 7 faces) on 16 vCPUs, summing to 13 min.", "r²SCAN single point, 11 runs (cell with vacuum): from 14 s (72 atoms, 3 k-points) to 3.0 min (180 atoms, 5 k-points) on 16 vCPUs, summing to 11 min.", "r²SCAN single point, 6 runs (36 atoms): from 30 s (3 k-points, cell with vacuum) to 96 s (30 k-points) on 4 vCPUs (Intel Xeon), summing to 6.2 min.", "r²SCAN relaxation in a fixed cell, 8 runs (cell with vacuum): from 28 s (72 atoms, 4 k-points, 4 steps) to 5.7 min (180 atoms, 4 k-points, 7 steps) on 16 vCPUs, summing to 13 min.", "r²SCAN single point with band energies, 4 runs (cell with vacuum): from 92 s (108 atoms, 5 k-points, bands at 15 k-points) to 11 min (180 atoms, 5 k-points, bands at 15 k-points) on 16 vCPUs (AMD EPYC), summing to 16 min.", "r²SCAN single point with band energies (36 atoms, 20 k-points, bands at 1 k-point): 36 s on 4 vCPUs (Intel Xeon).", "HSE06 single point with band energies (36 atoms, 20 k-points, bands at 1 k-point): 60 s on 32 vCPUs (Intel Xeon).", "HSE06 single point, 3 runs (3 k-points, cell with vacuum): from 26 s (36 atoms) to 95 s (72 atoms) on 16 vCPUs (AMD EPYC), summing to 2.6 min.", "Together these used 16 vCPU-hours.", "These runs were for 4 cuts of its faces together."]}}